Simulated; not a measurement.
{"material": "amorphous SiO₂/largely crystalline HfO₂ with an oxide layer of 50% Ga and 50% Sn", "family": "dipole layers between amorphous silica and largely crystalline hafnia", "design": {"dopant": "Sn", "codopant": "Ga", "share": 50}, "added_cations_1e14_per_cm2": {"Ga": 3.63, "Sn": 3.63}, "method": "Learned potentials made this structure. NEP89 quenched the two films, and PET-MAD relaxed them, and then, with every mass set to 25 u, melted the middle of the stack at 5000 K, held it at 3200 K for 4.5 ps, cooled it to 1400 K in 9 ps and then to 100 K, and relaxed it. r²SCAN at 500 eV (PAW, Γ point, dipole correction) then relaxed it for up to 12 steps, towards 0.12 eV/Å. Atoms tagged 0 stayed where the potentials put them, and those tagged 2 moved as one body. The undoped stacks' and crystalline oxides' values were calculated beforehand in the DFT code, with the same PAW files. A threshold shift is the vacuum step of a blank, which is the same stack with a layer of HfO₂, less this stack's.", "check_against_measurements": "This method missed its check: for six elements, differences between mean shifts were 0.32 V off, where 0.25 was allowed and predicting no change gives 0.44. That supports a large change's direction, and not its size. The other quantities are unchecked. No measured shift was compared for Ga. No measured shift was compared for Sn.", "limits": "There is no silicon channel, gate metal or fixed charge, and the layer was put at the interface by hand. The potentials have no explicit long-range electrostatics. PET-MAD's energies favour large dipoles more than r²SCAN's do, so it probably exaggerates differences between layers. The slab's free faces can set its gap. The melt's height is fixed by an assumed volume for each oxide, which the added thickness mostly repeats.", "note": "This is one small glass. Its step scatters from glass to glass by 0.6 to 1.2 V, depending on the layer, so only the mean of many is a prediction. A state's shares are as the DFT code divides it among the atoms, and another division would give other shares.", "zero_of_the_shifts": "The blank only adds HfO₂ to HfO₂, which should shift nothing, yet its vacuum step lies 0.26 ± 0.05 V from that of the stack with no layer, for an unknown cause. So the zero of these shifts is unsure by about that much, and those from the blank were mostly more negative than the measured ones.", "threshold_shift_of_all_cells_V": {"mean": 0.035, "standard_error": 0.071, "cells": 122, "mean_from_the_stack_with_no_layer": 0.296}, "r2SCAN": {"vacuum_step_hafnia_less_silica_eV": -1.921, "slab_gap_eV": 2.986, "highest_filled_state_shares": {"O": 0.96, "Si": 0.02, "Hf": 0.0, "Ga": 0.01, "Sn": 0.01}, "lowest_empty_state_shares": {"O": 0.54, "Si": 0.04, "Hf": 0.04, "Ga": 0.1, "Sn": 0.29}, "threshold_shift_V": 0.583, "largest_force_left_eV_per_angstrom": 0.029, "dopants": {"Ga": {"effective_coordination_number": 4.08, "oxygen_bond_angstrom": 1.865, "share_of_its_oxygens_on_Si": 0.53, "share_of_its_oxygens_on_Hf": 0.53}, "Sn": {"effective_coordination_number": 5.48, "oxygen_bond_angstrom": 2.066, "share_of_its_oxygens_on_Si": 0.75, "share_of_its_oxygens_on_Hf": 0.25}}, "Si_O_Si_bridges": 39, "oxygens_on_one_Si": 19, "O_O_bonds": 0}, "structure_from_the_learned_potentials": {"cell_angstrom": [10.5, 10.5, 29.0], "elements": "O Si O O O O Si O O O Si O O O Si O O Si O Si O Si O O O Si O Si Si O Si Si O O O O Si O O O O O Si O O O O O Si Si Si Si O O O O O O O O Si O O Si Si Si O O Si O Si O Hf O O O Hf Hf Hf O O O Hf Hf O O O Hf Hf O O Hf O O O O Hf O O Hf Hf Hf O O O O O O Hf O Hf O O O O O Hf O Hf Hf O Hf O Hf O O O O O O Hf O Hf O O O O O Hf Hf O O O O Ga O Ga O Sn O O O Sn O Sn Ga O Sn O O O O O Ga O O", "tags": "1010111101100101101110101000101111011100001000010010101001000001011011002222222111221221121211111221122211222111212121212121212122112212121112111111111111111111111111", "positions_angstrom": [[7.736, 1.519, 13.985], [9.276, 6.598, 8.766], [1.624, 9.916, 10.542], [2.996, 5.014, 5.049], [7.918, 1.53, 11.235], [9.531, 6.458, 12.732], [0.146, 3.129, 15.077], [10.205, 10.36, 12.232], [1.563, 6.036, 6.78], [8.836, 6.12, 10.244], [0.113, 0.059, 10.683], [9.256, 2.443, 7.334], [2.486, 1.594, 8.774], [1.026, 9.065, 16.819], [8.118, 1.306, 7.223], [9.253, 10.196, 9.853], [2.187, 3.307, 10.795], [5.619, 5.34, 8.32], [4.168, 9.314, 11.394], [3.248, 10.213, 10.402], [9.982, 4.551, 14.844], [3.418, 9.474, 7.303], [3.633, 3.419, 12.95], [8.483, 7.932, 8.248], [2.237, 1.448, 12.984], [4.455, 5.193, 5.752], [5.246, 6.572, 5.39], [1.819, 4.564, 6.117], [6.462, 0.42, 14.074], [4.248, 5.209, 7.41], [5.798, 9.182, 11.518], [1.402, 2.552, 9.576], [1.953, 5.681, 13.334], [10.337, 2.111, 13.814], [0.328, 7.123, 8.713], [7.097, 5.354, 12.033], [10.227, 8.818, 15.761], [0.329, 1.624, 10.32], [0.644, 3.569, 8.621], [4.739, 2.2, 7.466], [10.146, 8.079, 6.338], [4.772, 8.794, 6.727], [8.724, 5.453, 11.755], [6.522, 4.073, 7.801], [7.016, 1.912, 6.189], [3.622, 9.763, 8.906], [6.17, 6.789, 7.848], [6.587, 9.933, 10.317], [5.922, 2.996, 6.71], [5.887, 7.631, 6.475], [7.78, 0.503, 10.031], [8.675, 8.676, 6.822], [10.044, 2.328, 16.384], [8.685, 10.321, 6.871], [3.709, 1.226, 10.934], [0.257, 4.085, 6.014], [2.465, 3.141, 6.638], [9.247, 3.939, 11.927], [2.119, 8.528, 7.156], [7.323, 1.287, 8.637], [10.026, 3.853, 7.467], [3.101, 0.407, 6.57], [5.366, 3.873, 5.45], [5.762, 6.029, 11.435], [0.922, 7.451, 7.219], [3.44, 5.087, 13.457], [3.824, 4.918, 15.028], [9.201, 5.213, 7.867], [2.964, 2.342, 11.836], [5.421, 5.405, 9.937], [3.167, 1.871, 7.318], [7.318, 8.254, 5.984], [9.679, 2.392, 22.421], [8.324, 9.395, 23.882], [3.073, 5.891, 23.892], [8.323, 5.891, 23.883], [9.691, 5.89, 22.415], [7.022, 4.139, 23.521], [9.691, 9.392, 22.413], [9.394, 5.861, 20.353], [1.279, 0.785, 18.181], [7.13, 2.417, 16.715], [1.777, 7.641, 23.522], [7.028, 7.642, 23.513], [1.145, 5.997, 16.428], [8.265, 0.655, 21.931], [5.874, 2.393, 23.95], [0.022, 2.45, 18.62], [8.203, 7.529, 19.875], [3.015, 4.134, 21.94], [9.327, 4.1, 18.431], [1.769, 0.643, 23.529], [9.824, 10.344, 15.191], [4.255, 9.597, 20.329], [6.925, 9.16, 19.83], [6.916, 10.237, 15.512], [5.291, 9.296, 18.618], [0.621, 2.392, 23.951], [5.544, 4.139, 22.137], [5.635, 2.493, 17.932], [2.776, 4.073, 19.71], [4.439, 5.892, 22.419], [0.295, 4.139, 22.138], [5.883, 5.897, 23.941], [1.66, 9.527, 20.016], [9.4, 2.273, 20.311], [3.028, 7.644, 21.937], [5.543, 0.646, 22.137], [4.427, 2.393, 22.428], [1.583, 2.402, 20.066], [2.824, 0.729, 19.81], [4.123, 5.768, 20.307], [5.884, 9.39, 23.943], [5.045, 1.184, 14.036], [5.554, 7.643, 22.125], [9.115, 0.81, 18.243], [7.022, 0.644, 23.52], [6.9, 2.495, 19.861], [4.438, 9.393, 22.421], [0.063, 9.613, 18.655], [3.065, 2.394, 23.91], [2.414, 7.597, 19.915], [8.266, 4.132, 21.933], [7.866, 4.282, 19.794], [0.632, 5.895, 23.945], [1.578, 5.725, 19.862], [3.073, 9.394, 23.893], [4.143, 2.398, 19.857], [0.295, 0.646, 22.138], [3.014, 0.655, 21.942], [5.216, 6.035, 18.615], [0.546, 7.655, 18.901], [1.77, 4.139, 23.528], [8.316, 2.393, 23.9], [6.233, 0.568, 18.412], [0.306, 7.642, 22.128], [6.768, 6.137, 20.028], [8.279, 7.644, 21.928], [7.807, 0.7, 19.837], [0.147, 5.73, 18.301], [9.351, 9.416, 20.258], [0.631, 9.389, 23.944], [3.732, 4.784, 17.936], [8.721, 6.603, 18.082], [2.305, 10.397, 16.848], [6.345, 4.401, 18.303], [8.768, 2.333, 12.603], [1.376, 3.94, 18.053], [0.806, 0.176, 13.79], [2.323, 0.446, 15.163], [0.709, 8.486, 14.389], [4.506, 5.79, 12.458], [3.501, 2.14, 14.757], [9.106, 9.069, 17.163], [8.378, 1.052, 16.115], [2.548, 4.714, 16.43], [3.689, 10.461, 17.985], [0.27, 6.321, 14.26], [9.29, 7.429, 15.437], [6.268, 7.656, 17.532], [3.846, 7.68, 18.51], [6.07, 7.606, 11.365], [1.788, 3.249, 15.315], [7.97, 7.622, 16.77], [6.372, 9.773, 12.924], [4.117, 2.378, 16.609]]}, "structure_after_r2SCAN": {"cell_angstrom": [10.5, 10.5, 29.0], "elements": "O Si O O O O Si O O O Si O O O Si O O Si O Si O Si O O O Si O Si Si O Si Si O O O O Si O O O O O Si O O O O O Si Si Si Si O O O O O O O O Si O O Si Si Si O O Si O Si O Hf O O O Hf Hf Hf O O O Hf Hf O O O Hf Hf O O Hf O O O O Hf O O Hf Hf Hf O O O O O O Hf O Hf O O O O O Hf O Hf Hf O Hf O Hf O O O O O O Hf O Hf O O O O O Hf Hf O O O O Ga O Ga O Sn O O O Sn O Sn Ga O Sn O O O O O Ga O O", "tags": "1010111101100101101110101000101111011100001000010010101001000001011011002222222111221221121211111221122211222111212121212121212122112212121112111111111111111111111111", "positions_angstrom": [[7.686, 1.445, 13.923], [9.276, 6.598, 8.766], [1.641, 9.918, 10.525], [2.996, 5.014, 5.049], [7.883, 1.414, 11.222], [9.525, 6.384, 12.648], [0.099, 3.017, 14.941], [10.151, 10.225, 12.124], [1.563, 6.036, 6.78], [8.78, 6.107, 10.213], [0.109, 0.022, 10.605], [9.256, 2.443, 7.334], [2.486, 1.594, 8.774], [0.926, 8.909, 16.682], [8.118, 1.306, 7.223], [9.266, 10.186, 9.741], [2.188, 3.287, 10.777], [5.619, 5.34, 8.32], [4.178, 9.291, 11.375], [3.262, 10.204, 10.395], [9.928, 4.433, 14.709], [3.418, 9.474, 7.303], [3.617, 3.34, 12.938], [8.483, 7.932, 8.248], [2.206, 1.356, 12.88], [4.455, 5.193, 5.752], [5.246, 6.572, 5.39], [1.819, 4.564, 6.117], [6.432, 0.32, 13.981], [4.248, 5.209, 7.41], [5.804, 9.116, 11.435], [1.391, 2.54, 9.564], [1.906, 5.578, 13.231], [10.302, 2.003, 13.676], [0.328, 7.123, 8.713], [7.068, 5.305, 12.023], [10.128, 8.7, 15.61], [0.325, 1.604, 10.316], [0.644, 3.569, 8.621], [4.739, 2.2, 7.466], [10.146, 8.079, 6.338], [4.772, 8.794, 6.727], [8.684, 5.395, 11.696], [6.522, 4.073, 7.801], [7.016, 1.912, 6.189], [3.622, 9.763, 8.906], [6.17, 6.789, 7.848], [6.598, 9.843, 10.225], [5.922, 2.996, 6.71], [5.887, 7.631, 6.475], [7.778, 0.438, 9.979], [8.675, 8.676, 6.822], [9.982, 2.217, 16.238], [8.685, 10.321, 6.871], [3.757, 1.214, 10.9], [0.257, 4.085, 6.014], [2.465, 3.141, 6.638], [9.188, 3.87, 11.821], [2.119, 8.528, 7.156], [7.323, 1.287, 8.637], [10.026, 3.853, 7.467], [3.101, 0.407, 6.57], [5.366, 3.873, 5.45], [5.737, 5.969, 11.408], [0.922, 7.451, 7.219], [3.404, 5.024, 13.403], [3.762, 4.926, 14.977], [9.201, 5.213, 7.867], [2.962, 2.3, 11.789], [5.396, 5.35, 9.923], [3.167, 1.871, 7.318], [7.318, 8.254, 5.984], [9.524, 2.261, 22.247], [8.17, 9.265, 23.708], [2.919, 5.761, 23.717], [8.169, 5.761, 23.709], [9.537, 5.76, 22.24], [6.868, 4.009, 23.346], [9.537, 9.262, 22.239], [9.253, 5.742, 20.178], [1.168, 0.649, 18.017], [7.044, 2.294, 16.585], [1.622, 7.511, 23.347], [6.874, 7.512, 23.339], [1.048, 5.89, 16.279], [8.111, 0.525, 21.757], [5.72, 2.263, 23.775], [-0.09, 2.327, 18.455], [8.054, 7.408, 19.702], [2.861, 4.004, 21.766], [9.215, 3.976, 18.279], [1.615, 0.513, 23.354], [9.758, 10.238, 15.058], [4.123, 9.458, 20.155], [6.787, 9.033, 19.671], [6.866, 10.118, 15.412], [5.176, 9.171, 18.444], [0.467, 2.261, 23.777], [5.39, 4.009, 21.962], [5.55, 2.383, 17.79], [2.648, 3.945, 19.557], [4.285, 5.762, 22.245], [0.141, 4.009, 21.964], [5.729, 5.766, 23.767], [1.541, 9.396, 19.853], [9.273, 2.125, 20.14], [2.874, 7.514, 21.763], [5.389, 0.515, 21.963], [4.273, 2.263, 22.254], [1.456, 2.27, 19.899], [2.705, 0.6, 19.641], [3.984, 5.662, 20.137], [5.73, 9.26, 23.769], [4.996, 1.045, 13.937], [5.4, 7.513, 21.951], [8.992, 0.689, 18.07], [6.868, 0.514, 23.346], [6.782, 2.378, 19.699], [4.284, 9.263, 22.247], [-0.046, 9.474, 18.504], [2.911, 2.264, 23.735], [2.299, 7.461, 19.744], [8.112, 4.002, 21.758], [7.737, 4.17, 19.622], [0.478, 5.765, 23.771], [1.444, 5.589, 19.708], [2.918, 9.264, 23.719], [4.018, 2.269, 19.719], [0.141, 0.516, 21.964], [2.86, 0.525, 21.768], [5.096, 5.919, 18.448], [0.434, 7.521, 18.742], [1.616, 4.008, 23.353], [8.161, 2.263, 23.726], [6.11, 0.45, 18.273], [0.152, 7.512, 21.954], [6.629, 6.019, 19.866], [8.124, 7.514, 21.753], [7.681, 0.574, 19.67], [0.021, 5.607, 18.148], [9.216, 9.286, 20.081], [0.477, 9.259, 23.77], [3.618, 4.655, 17.804], [8.6, 6.486, 17.915], [2.193, 10.227, 16.708], [6.239, 4.292, 18.138], [8.72, 2.284, 12.534], [1.26, 3.821, 17.89], [0.741, 0.063, 13.668], [2.25, 0.305, 15.035], [0.644, 8.371, 14.266], [4.479, 5.718, 12.418], [3.43, 1.974, 14.643], [9.008, 8.95, 17.004], [8.314, 0.945, 15.992], [2.456, 4.606, 16.302], [3.589, 10.344, 17.817], [0.238, 6.211, 14.176], [9.195, 7.322, 15.281], [6.159, 7.535, 17.366], [3.724, 7.557, 18.332], [6.037, 7.539, 11.304], [1.738, 3.136, 15.181], [7.862, 7.519, 16.602], [6.406, 9.68, 12.834], [4.03, 2.282, 16.471]]}, "run_times": ["melt and quench of 2 cells with the learned potential PET-MAD, 64 runs (166 atoms): 2,485 to 5,979 s each on 4 vCPUs (AMD EPYC, Intel Xeon).", "r²SCAN relaxation, 128 runs (166 atoms): 150 to 1,558 s each on 16 vCPUs (AMD EPYC, Intel Xeon).", "HSE06 single point, 4 runs (166 atoms): 434 to 637 s each on 16 vCPUs (AMD EPYC)."]}